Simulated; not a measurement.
{"material": "amorphous Y₀.₈Ti₀.₂O₁.₁₆N₀.₂₉ on GaN", "family": "amorphous insulators on GaN and silicon carbide", "design": {"channel": "GaN", "host": "Y", "guest": "Ti", "share": 0.2, "nitrogen": 0.2}, "what": "one cell of amorphous Y₀.₈Ti₀.₂O₁.₁₆N₀.₂₉", "formula": "Ti8Y32N12O46", "method": "Quenched from the melt with the learned potential PET-MAD, which also gave the vibrations, and relaxed with its cell in r²SCAN (our DFT code). The gap with vibrations is from one snapshot, so its difference from the gap at rest is noisy. A gap is at Γ. It passes over one filled level for every 20 anions, and up to as many empty ones that are spread over fewer than ten atoms. The optical permittivity is from r²SCAN in VASP.", "check_against_measurements": {"summary": "Barriers for holes were compared with 18 photoemission values from three groups, mostly of simple oxides on GaN. A change of insulator within one group's values was 0.63 eV off, against 1.03 eV for predicting no change, but among the metal oxides alone it was hardly better than predicting no change. Barriers for electrons failed the same check (1.6 eV off, no better than no change), and oxynitrides, the interface's own dipole and the other properties are unchecked.", "properties": {"barrier for holes": {"bar": "missed, with an error in a change of 0.63 eV, where 0.5 was allowed and predicting no change gives 1.03", "least_change_taken_as_resolved": "0.65 eV"}}, "failed": {"barrier for electrons": "an error in a change of 1.63 eV, against a bar of 0.50 and 1.60 for predicting no change"}}, "known_limit": "Against 12 measured cases on GaN and SiC, ten of this method's conduction edges were within about 0.8 eV, as often high as low. MgO's was about 3 eV too low, and that of an oxide of Al and Ti 1.5 eV too high. So a change in the barrier for electrons between insulators was no better than predicting none.", "caveats": ["By our own rule, a cell is partly crystallised if its cations' strongest Bragg peak is over half a perfect crystal's. Glassy ones have 0.15 to 0.4 of it, and some lie between.", "The hybrid's gaps of these glasses can miss those of real films by about 2 eV either way. Silica's is 9.9 eV against a measured 8.9 (Afanas'ev and Stesmans, 2000), and MgO's barriers on GaN are 2.3 eV for holes and 0.1 for electrons, against a measured 1.2 and 2.8 (Supardan and colleagues, 2019)."], "quench_ps": 13.8, "partly_crystallised": false, "density_g_cm3": 4.704, "optical_permittivity_zz": 4.335, "gap_ev": {"r2scan": 3.202, "hse06": 4.026, "dielectric_dependent_pbe0": 4.609, "dielectric_dependent_pbe0_with_vibrations": 4.342}, "cations": {"Ti": {"anions_around": 4.75, "median_bond_angstrom": 1.919}, "Y": {"anions_around": 6.188, "median_bond_angstrom": 2.305}}, "largest_force_left_ev_angstrom": 0.041, "structure_from_learned_potential": {"lattice_angstrom": [[11.344, 0.0, 0.0], [0.0, 11.344, 0.0], [0.0, 0.0, 11.344]], "sites_fractional": [["Ti", 0.0338, 0.2388, 0.251], ["Y", 0.4064, 0.8261, 0.3046], ["Ti", 0.8905, 0.9727, 0.2481], ["Y", 0.9642, 0.5373, 0.321], ["Y", 0.6986, 0.776, 0.3047], ["O", 0.0142, 0.6896, 0.4516], ["N", 0.0421, 0.4626, 0.8581], ["Y", 0.3042, 0.1069, 0.2029], ["O", 0.9563, 0.2148, 0.9539], ["O", 0.487, 0.4893, 0.1842], ["N", 0.2075, 0.5383, 0.7082], ["N", 0.6409, 0.0311, 0.5999], ["O", 0.3744, 0.0559, 0.7151], ["Y", 0.981, 0.1875, 0.7597], ["O", 0.2345, 0.4549, 0.1421], ["O", 0.4456, 0.156, 0.3214], ["O", 0.0066, 0.9818, 0.8119], ["O", 0.2781, 0.3814, 0.8983], ["Y", 0.3867, 0.6403, 0.7551], ["N", 0.7983, 0.8761, 0.1646], ["Y", 0.4951, 0.9087, 0.66], ["O", 0.5964, 0.9201, 0.8424], ["Ti", 0.9505, 0.8292, 0.8153], ["O", 0.0277, 0.9061, 0.1429], ["Y", 0.2077, 0.9519, 0.7541], ["O", 0.5852, 0.4217, 0.5918], ["Y", 0.1033, 0.8068, 0.3146], ["Y", 0.1199, 0.3618, 0.0227], ["O", 0.2574, 0.6579, 0.9131], ["O", 0.1471, 0.1937, 0.1247], ["O", 0.0713, 0.3184, 0.6453], ["O", 0.4327, 0.9584, 0.4689], ["N", 0.3725, 0.3758, 0.4149], ["Y", 0.6242, 0.4154, 0.7845], ["N", 0.5476, 0.2478, 0.8576], ["Y", 0.8976, 0.7347, 0.0835], ["Y", 0.6713, 0.1044, 0.7921], ["Y", 0.339, 0.1174, 0.5231], ["O", 0.5339, 0.6835, 0.3578], ["O", 0.2159, 0.949, 0.9511], ["Y", 0.5909, 0.6179, 0.5276], ["O", 0.6348, 0.3167, 0.127], ["O", 0.8447, 0.4917, 0.4777], ["O", 0.782, 0.4332, 0.9744], ["Y", 0.803, 0.9383, 0.555], ["Y", 0.6589, 0.5331, 0.096], ["Y", 0.8191, 0.2542, 0.0765], ["Y", 0.6481, 0.9164, 0.0459], ["O", 0.2619, 0.729, 0.3909], ["N", 0.0489, 0.7236, 0.7117], ["Y", 0.3188, 0.5488, 0.305], ["O", 0.5142, 0.5464, 0.8852], ["O", 0.9831, 0.9357, 0.3904], ["O", 0.5617, 0.9135, 0.2294], ["O", 0.7631, 0.968, 0.3684], ["O", 0.8976, 0.1127, 0.5945], ["Y", 0.5306, 0.3275, 0.3008], ["Y", 0.5987, 0.0591, 0.3973], ["Y", 0.0615, 0.0552, 0.008], ["N", 0.8067, 0.3065, 0.7473], ["O", 0.7956, 0.6104, 0.217], ["O", 0.0493, 0.6702, 0.1941], ["O", 0.7438, 0.7441, 0.4913], ["O", 0.3397, 0.692, 0.1525], ["Ti", 0.1776, 0.3916, 0.756], ["Y", 0.1896, 0.6702, 0.5569], ["Y", 0.1699, 0.3468, 0.4788], ["Y", 0.35, 0.1974, 0.8507], ["O", 0.8302, 0.8348, 0.9248], ["N", 0.6889, 0.1097, 0.0027], ["O", 0.4104, 0.1545, 0.0428], ["O", 0.3114, 0.3062, 0.6497], ["N", 0.9227, 0.1329, 0.2078], ["O", 0.9768, 0.37, 0.1746], ["O", 0.2571, 0.9238, 0.2233], ["O", 0.1845, 0.1779, 0.3628], ["O", 0.1595, 0.1748, 0.8434], ["Y", 0.3666, 0.532, 0.0299], ["Ti", 0.5641, 0.2104, 0.0179], ["Ti", 0.4177, 0.414, 0.565], ["Y", 0.8853, 0.6491, 0.5942], ["N", 0.3917, 0.5718, 0.5636], ["O", 0.6721, 0.247, 0.4035], ["O", 0.9852, 0.2828, 0.4081], ["O", 0.8298, 0.8146, 0.7022], ["N", 0.7848, 0.5616, 0.7584], ["O", 0.5544, 0.722, 0.6851], ["Y", 0.0384, 0.0936, 0.4716], ["Ti", 0.8685, 0.4418, 0.8319], ["O", 0.1758, 0.0423, 0.5819], ["Ti", 0.109, 0.622, 0.8298], ["Y", 0.8063, 0.3102, 0.5282], ["Y", 0.6863, 0.7303, 0.8305], ["Y", 0.2004, 0.7904, 0.0564], ["O", 0.1469, 0.5069, 0.3985], ["O", 0.3071, 0.8024, 0.6834], ["O", 0.0372, 0.7371, 0.9409], ["O", 0.6602, 0.7093, 0.0251]]}, "structure_after_r2scan": {"lattice_angstrom": [[11.642, -0.276, -0.001], [-0.276, 11.213, -0.134], [-0.001, -0.134, 11.182]], "sites_fractional": [["Ti", 0.0206, 0.2391, 0.2518], ["Y", 0.4044, 0.8352, 0.3002], ["Ti", 0.8845, 0.9781, 0.2555], ["Y", 0.9781, 0.5428, 0.3175], ["Y", 0.6908, 0.7745, 0.2971], ["O", 0.0174, 0.6957, 0.4496], ["N", 0.0403, 0.4533, 0.8546], ["Y", 0.301, 0.1181, 0.2066], ["O", 0.9461, 0.1977, 0.9617], ["O", 0.4915, 0.4932, 0.1805], ["N", 0.1976, 0.531, 0.6991], ["N", 0.6403, 0.0305, 0.6021], ["O", 0.3641, 0.0495, 0.7225], ["Y", 0.9765, 0.1877, 0.772], ["O", 0.2433, 0.4544, 0.1407], ["O", 0.4549, 0.1534, 0.3116], ["O", 0.0129, 0.9795, 0.8132], ["O", 0.2839, 0.3981, 0.8903], ["Y", 0.3816, 0.6286, 0.7525], ["N", 0.7967, 0.878, 0.1635], ["Y", 0.4918, 0.9099, 0.6677], ["O", 0.604, 0.9183, 0.8413], ["Ti", 0.9514, 0.8244, 0.8137], ["O", 0.0217, 0.9138, 0.1543], ["Y", 0.2058, 0.928, 0.7556], ["O", 0.5816, 0.4305, 0.5788], ["Y", 0.1049, 0.8274, 0.3239], ["Y", 0.1262, 0.3554, 0.023], ["O", 0.2534, 0.6577, 0.9104], ["O", 0.1376, 0.1917, 0.139], ["O", 0.087, 0.2847, 0.6418], ["O", 0.4346, 0.958, 0.4716], ["N", 0.3762, 0.3726, 0.4019], ["Y", 0.6258, 0.4195, 0.7715], ["N", 0.5464, 0.251, 0.851], ["Y", 0.9036, 0.7401, 0.0886], ["Y", 0.6748, 0.1139, 0.7894], ["Y", 0.3314, 0.1044, 0.5272], ["O", 0.5201, 0.6894, 0.3563], ["O", 0.2091, 0.9492, 0.9552], ["Y", 0.5795, 0.6255, 0.5233], ["O", 0.634, 0.3246, 0.123], ["O", 0.8677, 0.4821, 0.4757], ["O", 0.7907, 0.4381, 0.979], ["Y", 0.7968, 0.9372, 0.5559], ["Y", 0.6608, 0.5346, 0.0902], ["Y", 0.8129, 0.2575, 0.0763], ["Y", 0.6493, 0.9194, 0.0473], ["O", 0.2604, 0.7376, 0.3876], ["N", 0.0528, 0.7252, 0.7104], ["Y", 0.3302, 0.5544, 0.3079], ["O", 0.5197, 0.5456, 0.8746], ["O", 0.9746, 0.9461, 0.3982], ["O", 0.5649, 0.9153, 0.2282], ["O", 0.7561, 0.9666, 0.3716], ["O", 0.8934, 0.1101, 0.6046], ["Y", 0.5383, 0.3297, 0.3004], ["Y", 0.5983, 0.0599, 0.3984], ["Y", 0.0578, 0.0488, 0.0124], ["N", 0.8045, 0.3043, 0.7482], ["O", 0.7964, 0.615, 0.2137], ["O", 0.0584, 0.6832, 0.1947], ["O", 0.742, 0.7348, 0.4844], ["O", 0.3437, 0.697, 0.1491], ["Ti", 0.1723, 0.3852, 0.76], ["Y", 0.1882, 0.6679, 0.5497], ["Y", 0.1803, 0.3495, 0.479], ["Y", 0.3478, 0.2055, 0.8465], ["O", 0.8352, 0.8263, 0.9264], ["N", 0.6771, 0.1159, 0.0011], ["O", 0.4015, 0.1701, 0.0402], ["O", 0.3188, 0.2979, 0.6442], ["N", 0.9025, 0.1386, 0.2095], ["O", 0.98, 0.3733, 0.1759], ["O", 0.2576, 0.9296, 0.2228], ["O", 0.1991, 0.1675, 0.3869], ["O", 0.1544, 0.2054, 0.8663], ["Y", 0.373, 0.5376, 0.0294], ["Ti", 0.5578, 0.2159, 0.0143], ["Ti", 0.4195, 0.408, 0.5553], ["Y", 0.884, 0.6488, 0.5862], ["N", 0.3831, 0.5635, 0.5576], ["O", 0.6782, 0.2491, 0.3997], ["O", 0.9953, 0.2744, 0.4138], ["O", 0.8339, 0.8126, 0.6994], ["N", 0.7864, 0.5622, 0.7586], ["O", 0.5484, 0.723, 0.685], ["Y", 0.046, 0.0964, 0.4963], ["Ti", 0.8667, 0.4449, 0.8323], ["O", 0.177, 0.0037, 0.5781], ["Ti", 0.1088, 0.6189, 0.8248], ["Y", 0.8183, 0.3011, 0.5227], ["Y", 0.6826, 0.7312, 0.83], ["Y", 0.1994, 0.7851, 0.0609], ["O", 0.1525, 0.5098, 0.3971], ["O", 0.3129, 0.7918, 0.6846], ["O", 0.0368, 0.7318, 0.9411], ["O", 0.6471, 0.7134, 0.0261]]}, "run_times": ["r²SCAN and HSE06 on the channel's crystal in our DFT code (4 atoms): 11 s on 16 vCPUs (Intel Xeon).", "melt, quench and vibrations of the glass with PET-MAD, 6 runs (98 atoms): 692 to 1,966 s each on 4 vCPUs (AMD EPYC, Intel Xeon).", "r²SCAN relaxation of the glass in our DFT code, 6 runs (98 atoms): 188 to 644 s each on 16 vCPUs (Intel Xeon).", "levels of the glass in our DFT code, once with HSE06 and twice with dielectric-dependent PBE0, 6 runs (98 atoms): 347 to 699 s each on 16 vCPUs (Intel Xeon).", "melt and quench of the insulator on the channel with PET-MAD, 10 runs (284 atoms): 998 to 2,232 s each on 16 vCPUs (AMD EPYC).", "r²SCAN relaxation of the stack in our DFT code, 10 runs (374 atoms): 447 to 1,255 s each on 16 vCPUs (Intel Xeon)."]}